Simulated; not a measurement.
{"formula": "Fe5Rh4Ir", "space_group": "P4/mmm", "property": "magnetic ground state among collinear orders", "method": {"name": "r²SCAN", "program": "dft", "known_error": "On metals of V to Ni other than oxides and halides in our tests, it told rightly whether a magnet has a net moment or is an antiferromagnet in 82 of 96, made strong magnets' net moments 14% too large on average, and gave moments to 13 of 22 that have no magnetic order. Its competing phases and elements may have used any of our builds. Put on one zero, their energies agreed within 0.13 meV per atom in nine of ten, but about one magnetic run in fifty ended in another state."}, "notes": ["The moments are spins alone, and a site's is that within a sphere whose radius is about 0.4 of its atom's shortest bond.", "A label such as Fe1 counts that element's sites, in the structure's order.", "The values with spin–orbit coupling rest on a further run, with no atom moved and the spins started along c. All the others leave it out.", "Moments that are too large can reverse the polarisation's sign, as they do in iron.", "r²SCAN puts the magnetic metals Cr, Fe and Co too low in energy beside many of their compounds, so one that has been made can seem unstable, most of all where that element is among its competing phases.", "In our tests r²SCAN made most magnetic metals' net moments too large, a few by over half. A weak moment can be several times too large, and even a large one may not be real.", "The magnetic orders were compared without spin–orbit coupling, which is strong on Rh and Ir, and can change which is lowest."], "caution": "Some of these results are doubtful; see the notes after them.", "values": {"magnetic_order": "ferromagnetic", "kind_of_order_is_decided_in_this_method": true, "net_moment_μB_per_formula_unit": 22.13, "magnetisation_T": 1.92, "site_moments_μB": {"Fe1": 3.44, "Fe2": 3.44, "Fe3": 3.42, "Rh1": 1.11, "Rh2": 1.13, "Ir": 1.02}, "spin_polarisation_at_fermi_level_percent": -82, "with_spin_orbit": {"sizes_of_spin_moments_μB": {"Fe": 3.42, "Rh": 1.11, "Ir": 0.98}, "net_spin_moment_μB_per_formula_unit": 21.94}, "without_it_on_the_same_k_points": {"sizes_of_spin_moments_μB": {"Fe": 3.42, "Rh": 1.11, "Ir": 1.0}, "net_spin_moment_μB_per_formula_unit": 22.0}, "list_of_orders": [{"order": "parallel spins", "energy_meV_per_magnetic_atom": 0}, {"order": "spins opposed in none of the Fe1–Fe2 pairs at 2.99 Å, none of the Fe2–Fe3 pairs at 2.99 Å and all of the Fe3–Fe3 pairs at 3.02 Å", "energy_meV_per_magnetic_atom": 16.6}, {"order": "spins opposed in all of the Fe1–Fe2 pairs at 2.99 Å, all of the Fe2–Fe3 pairs at 2.99 Å and all of the Fe3–Fe3 pairs at 3.02 Å", "energy_meV_per_magnetic_atom": 19.0}]}, "structure": {"cell": {"a": 2.994, "c": 14.99}, "sites": [["Fe", "1a", 0, 0, 0], ["Fe", "2g", 0, 0, 0.1995], ["Fe", "2g", 0, 0, 0.3992], ["Rh", "2h", 0.5, 0.5, 0.0998], ["Rh", "2h", 0.5, 0.5, 0.2988], ["Ir", "1d", 0.5, 0.5, 0.5]], "relaxed_in": "r²SCAN", "starting_structure": "a calculated one from the Alexandria database"}, "ground_state": {"method": "r²SCAN", "program": "dft", "energy_above_hull_meV_per_atom": 12}, "notes_on_the_results": {"notes": ["By their coarse meshes of k-points, the list's energies can be several meV off.", "The polarisation is averaged over about 0.1 eV, and is negative since it favours the minority spin.", "This is the lowest state found from 28 collinear starts. The list's distances and energies, per Fe, are from rougher runs with fewer k-points, on the structure relaxed from parallel spins. With the two compared states relaxed and with the full k-points, the best other state of short period (spins opposed in all of the Fe1–Fe2 pairs at 2.99 Å, all of Fe2–Fe3 at 2.99 Å and all of Fe3–Fe3 at 3.02 Å) lies 17.1 meV per Fe higher. An order that turns over less often, as with two layers up and two down, or unevenly, as with one spin in four, lies closer to parallel spins, at +14.9 meV per Fe with the full k-points, but isn't counted as the best other state. The list leaves out further states, from +36 up."]}}